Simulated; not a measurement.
{"formula": "SrLaRh2In4", "space_group": "Amm2", "property": "Bader charges", "method": {"name": "r²SCAN, with Bader's analysis of the density", "program": "our DFT code", "known_error": "In our tests on over 100 crystals, our DFT code's and VASP's mean charges of an element differed by 0.01 e in the median, and by about 0.3 e at most, in perchlorates, where our DFT code's match a calculation with all the electrons."}, "notes": ["Sites are numbered by element in the order of the structure's list, and are given only where an element's atoms differ by 0.05 e or more.", "A Bader charge is not an oxidation state: in a salt it's usually smaller, and in an alloy it also counts how the atoms share the space.", "Our own script averages the atoms' charges, and gives any maximum of the density on a bond between two like atoms of a non-metal or metalloid to those atoms.", "Electrons between the atoms, as in an electride, count as an atom's unless the density has a maximum there."], "values": {"mean_charges_e": {"Sr": 1.31, "La": 1.39, "Rh": -1.18, "In": -0.09}, "charges_of_unlike_sites_e": {"In1": -0.11, "In2": -0.06}, "mean_basin_volumes_Å3": {"Sr": 18.8, "La": 23.6, "Rh": 23.7, "In": 24.5}}, "structure": {"cell": {"a": 8.005, "b": 4.504, "c": 10.427}, "sites": [["Sr", "2a", 0, 0, 0], ["La", "2b", 0.5, 0, 0.1182], ["Rh", "2a", 0, 0, 0.2762], ["Rh", "2b", 0.5, 0, 0.8589], ["In", "4c", 0.1972, 0, 0.7155], ["In", "4c", 0.3004, 0, 0.4079]], "relaxed_in": "r²SCAN", "starting_structure": "a calculated one from the Open Quantum Materials Database"}, "ground_state": {"method": "r²SCAN", "program": "our DFT code", "energy_above_hull_meV_per_atom": 2, "magnetic_order": "none"}, "run_times": {"this_property": ["Our DFT code, r²SCAN single point with Bader charges (8 atoms, 480 k-points): 45 s on 4 vCPUs (AMD EPYC)."]}}